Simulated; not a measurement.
{"formula": "CaLa2GaN", "space_group": "P4/mmm", "property": "orbital make-up of the electronic states", "method": {"name": "r²SCAN+rVV10, with Löwdin's projections of the states", "program": "our DFT code", "known_error": "In our tests on 61 crystals, our DFT code and VASP agreed within 0.05 eV on a centre and 1 point on a share nine times in ten, but another choice of orbitals often changes a share by 10 to 60% of itself, and typically moves a centre by 0.1 eV, or by 0.3 for an early metal's d and 0.7 for a metal's p."}, "notes": ["Our DFT code projects the states on free atoms' orbitals, made orthogonal by Löwdin's method, and our own script averages over energy, so counts and shares are approximate.", "A shell's centre is the mean energy of the middle 80% of its filled states, over all its element's atoms, and its marks are the means around their 10% and 90% points. Its count includes its share of the bonds, so a formally empty shell has one too.", "What a shell has below the lowest energy that is counted, as in the 2s bands of N, O and F, is left out, so its count can be short.", "Energies are from the Fermi level, and states are counted down to −12 eV, or −17 for Ga 4s. A shell may have gaps between its marks, so its centre is a mean and needn't be a level. Weight in a distant band can pull a mark far out, and the centre too.", "Densities of states are of both spins, and are converged to about 5%, except beside narrow peaks and in dips. Those at the Fermi level are averaged over about 0.1 eV, so beside a steep edge they take in its tail.", "The rest of the states lies in shells that aren't named, such as most elements' outer s, or in no orbital, as between the atoms. Most metals' empty p shells aren't projected on, so their neighbours' counts and shares take in part of that weight.", "The empty d shell of Ca is projected on for the shares, and not for the counts.", "The d shells of Ca and La are wide enough to take in part of the neighbours' states, so their weight in the filled states and at the Fermi level can be too high.", "The f shell of La is empty in the free atom, so its count is mixed in from other states, and its weight in the filled states and at the Fermi level depends much on the projection."], "values": {"filled_shells": {"La 5d": {"electrons_per_atom": 1.9, "centre_eV": -1.72, "lower_mark_eV": -4.5, "upper_mark_eV": -0.3}, "La 4f": {"electrons_per_atom": 0.2, "centre_eV": -1.77, "lower_mark_eV": -3.5, "upper_mark_eV": -0.3}, "Ga 4s": {"electrons_per_atom": 1.3, "centre_eV": -5.36, "lower_mark_eV": -5.7, "upper_mark_eV": -4.7}, "Ga 4p": {"electrons_per_atom": 2.6, "centre_eV": -0.83, "lower_mark_eV": -1.6, "upper_mark_eV": -0.2}, "N 2p": {"electrons_per_atom": 4.2, "centre_eV": -2.85, "lower_mark_eV": -3.8, "upper_mark_eV": -1.7}}, "states_at_the_fermi_level_per_eV_per_atom": 0.32, "mean_states_per_eV_per_atom_in_ranges_from_the_fermi_level": {"−1.5 to 0 eV": 0.71, "−0.3 to 0 eV": 0.57, "0 to 0.3 eV": 0.25, "0 to 1.5 eV": 0.53}, "shares_at_the_fermi_level_percent": {"La 5d": 48, "Ga 4p": 33, "Ca 3d": 9, "La 4f": 4, "N 2p": 1, "the rest": 4}, "states_at_the_fermi_level_per_eV_per_atom_of_its_element": {"Ca 3d": 0.14, "La 5d": 0.39, "La 4f": 0.031, "Ga 4s": 0.008, "Ga 4p": 0.53, "N 2p": 0.016}}, "structure": {"cell": {"a": 5.063, "c": 4.819}, "sites": [["Ca", "1a", 0, 0, 0], ["La", "2e", 0, 0.5, 0.5], ["Ga", "1c", 0.5, 0.5, 0], ["N", "1b", 0, 0, 0.5]], "relaxed_in": "r²SCAN+rVV10", "starting_structure": "a calculated one from the Alexandria database"}, "ground_state": {"method": "r²SCAN+rVV10", "program": "our DFT code", "energy_above_hull_meV_per_atom": 0, "magnetic_order": "none"}, "notes_on_the_results": {"notes": ["Within 1.5 eV of the Fermi level the density of states, per eV and atom and averaged over about 0.1 eV, is highest (1.19) at −0.80 eV. It stays above half of that from −1.03 to −0.18 eV. Within 1.5 eV of the Fermi level it is lowest (0.25) at +0.25 eV."]}, "run_times": {"this_property": ["Our DFT code, r²SCAN+rVV10 single point with density of states, 2 runs (5 atoms, 392 k-points, 2,366-point k-mesh for the density of states): 28 s each on 4 vCPUs (AMD EPYC).", "Of these, the runs added for the analysis of the shells (methods run: r²SCAN+rVV10) used 1.9 vCPU-minutes.", "Of these, the runs added for the analysis of the Fermi level (methods run: r²SCAN+rVV10) used 1.9 vCPU-minutes.", "A calculation may also rest on runs that weren't added for it."]}}